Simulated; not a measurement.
{"property": "adsorption energy", "adsorbate": "Br2", "adsorbate_name": "bromine", "adsorbate_formula": "Br2", "surface": "bare cubic TaN(100), distorted", "series": ["Adsorption of the halogens on bare cubic TaN(100), distorted, changing the halogen"], "definition": "The energy of the slab with one adsorbate, less those of the relaxed clean slab and the free adsorbate, so that a negative one means binding. It has no zero-point, thermal or spin–orbit term.", "method": "Plane-wave PAW DFT, with a dipole correction and Gaussian smearing of 0.2 eV, extrapolated to none. r²SCAN+rVV10 relaxed the slabs at a cutoff of 570 eV with a Γ-centred 3×3 mesh. rev-vdW-DF2, vdW-DF2 and RPBE each relaxed the lowest structure and its references again, with no search of its own (so a looser form may be lower in it) and with the slab scaled to its own lattice, at 510 eV (570 for vdW-DF2). The free adsorbate is in a box, at Γ with 0.01 eV of smearing. The DFT code's cutoffs are the middle of a smooth edge, and its single points have its search for lower electronic states. The slab's runs have no spin.", "slab": "The slab was cut from the bulk crystal, with 3 atomic layers. The lowest is held at the bulk's places. The best arrangements from annealing with the learned potential PET-MAD-S were at most 0.01 eV lower in DFT. Its cell has 48 Ta and 48 N, and one adsorbate on one side, which is 0.65 per nm².", "search": "The learned potential PET-MAD with D3 and another learned potential proposed poses from 208 starts and 24 further moves. DFT took a few steps in 8 trials, and went on to relax 2. The search was for the whole molecule, and didn't look for its reactions, whose products may lie much lower. Starts were put in contact, so a barrier may lie between the gas and a structure here.", "known_errors": "Against 5 measured energies of small molecules on RuO₂, IrO₂ and TiN, r²SCAN+rVV10 failed our check. It missed them by 0.47 eV on average (41% of their mean), mostly binding too strongly. The other methods' errors in the energies were 31% in rev-vdW-DF2, 17% in vdW-DF2 and 36% in RPBE. None of those adsorbates split or took the slab's atoms. Against the RPA on its own structures, on Cu, Ru, Mo and TiN, r²SCAN+rVV10 bound molecules more strongly by 0.42 eV on average (44%, in 38 cases), and atoms and radicals by 0.45 eV (12%, in 17). rev-vdW-DF2 did so by 21% and 13%. In 70 random cases, two searches that were at least as thorough as this one differed by over 0.05 eV in five (by up to 1.2 eV, or about 50%), and in a sixth only one of them found a minimum with the molecule whole. So a lower structure is missed in a few per cent or more. In 25 cases, 1.3 to 2 times the area moved the energy by 0.02 eV on average (1%), and 0.19 at most. On ten metallic faces two more held layers moved CO's and O's energies by 0.06 eV on average (2%), and by 0.13 at most. ", "notes": ["Real cubic TaN has vacancies. This perfect, thin slab distorts, which lifts one top N in four and lowers the energy by about 0.17 eV for each top Ta. That pattern is this cell's, not a measured one, and an adsorbate can change it.", "The energies here count from a higher, metastable form."], "outcome": "No start stayed whole when DFT relaxed it, even one that began with no bond to the surface, so there is no value for the whole adsorbate. The rest is for the lowest product of those starts or of the same at other sites, which needn't be the lowest that there is.", "energy_of_that_product_eV": {"r²SCAN+rVV10": -5.74, "rev-vdW-DF2": -5.13, "vdW-DF2": -4.85, "RPBE": -4.46}, "agreement": "The 4 functionals agree on the sign. They span 1.28 eV, or 22% of r²SCAN+rVV10's value.", "in_r²SCAN+rVV10": {"geometry": {"about": "A bond here is a distance within 0.4 Å of the sum of two covalent radii, or 0.3 Å with H.", "binding": "It is split into 2 × Br (bonded to the surface's Ta). Within the adsorbate 1 Br–Br bond opened.", "bonds_to_the_surface": {"adsorbate Br to surface Ta (which had 5 N among its neighbours)": {"ang": [2.55, 2.55], "bond_index_ICOBI": [0.74, 0.73]}}, "height_of_its_lowest_Br_over_the_outermost_N_ang": 2.38, "largest_move_in_the_slab_but_for_H_ang": {"N": 0.42}, "shortest_distance_to_its_periodic_images_ang": 9.62}, "rVV10's_term_within_the_whole_eV": -0.32, "bader_charges_e": {"net_on_the_adsorbate's_atoms": -1.24, "at_its_closest_bonds_before_and_after": {"adsorbate Br": [0.0, -0.62], "surface Ta (which had 5 N among its neighbours)": [1.81, 2.02]}}, "dipole_of_the_free_adsorbate_debye": 0.0, "work_function_clean_and_covered_eV": [3.35, 4.2], "d_band_centre_of_the_clean_site_from_the_fermi_level_eV": {"Ta": 0.54}, "structure": {"about": "In Å, from the slab's nearest atom, with z along the outward normal.", "cell_ang": [[12.409, 0.0, 0.0], [0.0, 12.409, 0.0], [0.0, 0.0, 22.0]], "adsorbate": ["Br -0.25 0.05 2.53", "Br -3.04 -3.15 2.53"], "nearest_atoms_of_the_slab": ["Ta 0.00 0.00 0.00", "Ta -3.28 -3.11 -0.01", "N -4.87 -4.60 0.24", "N 1.57 -1.48 0.26", "N -1.61 -4.59 -0.09", "N -1.66 -1.45 -0.11", "N 1.45 1.68 0.11", "N -1.66 1.67 -0.08", "N -4.72 -1.42 0.11", "Ta -3.29 -6.00 -0.17"]}}, "as_the_other_functionals_relaxed_it": {"rev-vdW-DF2": {"lattice_longer_by_percent": 0.4, "bond_from_its_Br_to_Ta_ang": 2.55}, "vdW-DF2": {"lattice_longer_by_percent": 2.9, "bond_from_its_Br_to_Ta_ang": 2.6}, "RPBE": {"lattice_longer_by_percent": 1.2, "bond_from_its_Br_to_Ta_ang": 2.58}}, "orbital_levels_from_the_vacuum_eV": {"about": "An empty level within 1.2 eV of the vacuum is left out.", "r²SCAN+rVV10": {"free_adsorbate": {"highest_filled": -7.11, "lowest_empty": -4.46}}}, "runs_below": "They are those on the slab with its adsorbate, and any that ran out of memory. The references' had like inputs, and are left out with their warnings. The first steps were stopped after six on purpose, which the DFT code can call a failure.", "run_times": ["run in the DFT code that needed more memory, 11 runs: 134 to 590 s each on 8 vCPUs (AMD EPYC, Intel Xeon).", "relaxations with a learned potential, and not DFT (98 atoms): 25 s on one shared H100.", "search for poses with the learned potential PET-MAD-S 1.6.0 and D3 (98 atoms): 579 s on 16 vCPUs (AMD EPYC).", "r²SCAN+rVV10 first steps from several poses in the DFT code, 3 runs (98 atoms): 473 to 1,844 s each on 16 vCPUs (Intel Xeon).", "r²SCAN+rVV10 relaxation, 2 runs (98 atoms): 802 to 1,000 s each on 16 vCPUs (AMD EPYC, Intel Xeon).", "r²SCAN+rVV10 single point (98 atoms): 1,244 s on 16 vCPUs (Intel Xeon).", "rev-vdW-DF2 relaxation (98 atoms): 1,026 s on 16 vCPUs (Intel Xeon).", "rev-vdW-DF2 single point (98 atoms): 110 s on 16 vCPUs (AMD EPYC).", "vdW-DF2 relaxation (98 atoms): 455 s on 16 vCPUs (AMD EPYC).", "vdW-DF2 single point (98 atoms): 395 s on 16 vCPUs (Intel Xeon).", "RPBE relaxation (98 atoms): 431 s on 8 vCPUs (AMD EPYC).", "RPBE single point (98 atoms): 254 s on 16 vCPUs (Intel Xeon)."]}